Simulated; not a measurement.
{"formula": "DyHg", "space_group": "Pm-3m", "property": "orbital make-up of the electronic states", "method": {"name": "r²SCAN, with Löwdin's projections of the states", "program": "our DFT code", "known_error": "In our tests on 61 crystals, our DFT code and VASP agreed within 0.05 eV on a centre and 1 point on a share nine times in ten, but another choice of orbitals often changes a share by 10 to 60% of itself, and typically moves a centre by 0.1 eV, or by 0.3 for an early metal's d and 0.7 for a metal's p."}, "notes": ["Our DFT code projects the states on free atoms' orbitals, made orthogonal by Löwdin's method, and our own script averages over energy, so counts and shares are approximate.", "A shell's centre is the mean energy of the middle 80% of its filled states, over all its element's atoms, and its marks are the means around their 10% and 90% points. Its count includes its share of the bonds, so a formally empty shell has one too.", "Energies are from the Fermi level, and states are counted down to −17 eV. A shell may have gaps between its marks, so its centre is a mean and needn't be a level. Weight in a distant band can pull a mark far out, and the centre too.", "Densities of states are of both spins, and are converged to about 5%, except beside narrow peaks and in dips. Those at the Fermi level are averaged over about 0.1 eV, so beside a steep edge they take in its tail.", "The rest of the states lies in shells that aren't named, such as most elements' outer s, or in no orbital, as between the atoms. Most metals' empty p shells aren't projected on, so their neighbours' counts and shares take in part of that weight.", "The d shell of Dy is wide enough to take in part of the neighbours' states, so its weight in the filled states and at the Fermi level can be too high.", "These states are calculated without spin–orbit coupling, which would split Hg 5d.", "The remaining notes are on the crystal's structure and ground state.", "Dy is calculated as trivalent, with its 4f electrons held in the core, so their moment and levels are left out. Its PAW file is pslibrary's, regenerated with an added f projector that was set by agreement with VASP.", "The ground state's values with spin–orbit coupling are our DFT code's without it, plus the changes that VASP finds in r²SCAN, since our DFT code can't add it with our PAW files that hold 4f electrons in the core."], "values": {"filled_shells": {"Dy 5d": {"electrons_per_atom": 2.4, "centre_eV": -2.2, "lower_mark_eV": -6.7, "upper_mark_eV": -0.3}, "Hg 5d": {"electrons_per_atom": 9.8, "centre_eV": -7.83, "lower_mark_eV": -8.1, "upper_mark_eV": -7.5}}, "states_at_the_fermi_level_per_eV_per_atom": 0.72, "mean_states_per_eV_per_atom_in_ranges_from_the_fermi_level": {"−1.5 to 0 eV": 0.58, "−0.3 to 0 eV": 0.63, "0 to 0.3 eV": 1.38, "0 to 1.5 eV": 0.89}, "shares_at_the_fermi_level_percent": {"Dy 5d": 75, "Hg 5d": 3, "the rest": 22}, "states_at_the_fermi_level_per_eV_per_atom_of_its_element": {"Dy 5d": 1.08, "Hg 5d": 0.036}}, "structure": {"cell": {"a": 3.689}, "sites": [["Dy", "1a", 0, 0, 0], ["Hg", "1b", 0.5, 0.5, 0.5]], "relaxed_in": "r²SCAN", "starting_structure": "a measured one from the Crystallography Open Database"}, "ground_state": {"method": "r²SCAN", "program": "our DFT code", "energy_above_hull_meV_per_atom": 0, "magnetic_order_without_4f_moments": "none"}, "notes_on_the_results": {"notes": ["Within 1.5 eV of the Fermi level the density of states, per eV and atom and averaged over about 0.1 eV, is highest (1.67) at +0.25 eV. It stays above half of that from +0.03 to +0.38 eV. Within 1.5 eV of the Fermi level it is lowest (0.074) at +0.60 eV."]}, "run_times": {"this_property": ["Our DFT code, r²SCAN single point with density of states (2 atoms, 10×10×10 k-mesh, 18×18×18 k-mesh for the density of states): 4 s on 4 vCPUs (AMD EPYC)."]}}